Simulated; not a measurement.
{"formula": "Y6Mg5In", "space_group": "Cmmm", "property": "electron–phonon coupling and superconductivity", "method": {"name": "Harmonic phonons and their coupling to the electrons by linear response in r²SCAN, without spin–orbit coupling, and then the isotropic Eliashberg equations, with an assumed μ* of 0.13, the conventional value (arXiv:cond-mat/9604124), which we take at the phonons' root mean square energy", "program": "dft", "known_error": "In our tests on 39 superconductors it gave 0.3 to 5.5 times the measured transition temperature, and typically 1.3 times, on 20 its λ was typically 1.5 times the value inferred from experiment, and a few metals that hardly superconduct, or don't, got transitions of up to 12 K."}, "notes": ["The mesh of phonons stands for a supercell 11 Å wide. The electrons' smearing of 0.4 eV, with which the phonons were calculated, can hide a weak charge-density wave. For the sums over the Fermi surface, the phonons and their coupling were interpolated onto a much denser mesh.", "The anisotropic transition temperature is from equations that let the gap vary over the Fermi surface, and follow the density of states away from the Fermi level.", "A transition temperature of zero means that none was found down to 0.1 K."], "caution": "Some of these results are doubtful; see the notes after them.", "structure": {"cell": {"a": 5.375, "b": 16.15, "c": 7.578}, "sites": [["Y", "4k", 0, 0, 0.2514], ["Y", "8n", 0, 0.3342, 0.2501], ["Mg", "2b", 0.5, 0, 0], ["Mg", "4i", 0, 0.1669, 0], ["Mg", "4j", 0, 0.171, 0.5], ["In", "2c", 0.5, 0, 0.5]], "relaxed_in": "r²SCAN", "starting_structure": "a calculated one from the Alexandria database"}, "values": {"electron_phonon_coupling_lambda": 0.36, "lambda_by_the_element_that_moves": {"Y": 0.2, "Mg": 0.12, "In": 0.04}, "three_lowest_branches_share_of_lambda_percent": 16, "most_strongly_coupled_share_of_the_zone_that_gives_half_of_lambda_percent": 47, "superconducting_temperature_K": 0.0, "superconducting_temperature_at_other_mu_star_K": {"0.10": 0.28, "0.16": 0}, "superconducting_temperature_anisotropic_K": 0.14, "sommerfeld_coefficient_with_phonon_enhancement_mJ_per_K2_per_mol_of_formula_units": 40, "states_of_both_spins_at_fermi_level_per_eV_per_atom": 1.04, "plasma_energy_eV": 3.1, "root_mean_square_fermi_speed_1e6_m_per_s": 0.31, "coupling_weighted_logarithmic_mean_phonon_energy_meV": 14, "coupling_weighted_root_mean_square_phonon_energy_meV": 17, "lambda_times_mean_square_phonon_energy_meV2": 110, "phonon_energy_below_which_half_of_lambda_lies_meV": 13, "highest_phonon_energy_meV": 29}, "ground_state": {"method": "r²SCAN", "program": "dft", "energy_above_hull_meV_per_atom": 0, "magnetic_order": "none"}, "notes_on_the_results": {"notes": ["With an eighth of the points on the mesh for the Fermi surface, λ comes out within 1%. The full mesh's density of states is within 3% of the converged one. The phonons' own mesh wasn't refined. At q = (0, 1, 0), q = (0, 1, 0.5), q = (0.5, 0.5, 0) and q = (0.5, 0.5, 0.5) in the reciprocal axes of the cell that is given, where a distortion would double the primitive cell, the phonons are merely interpolated, so an instability there could be missed."]}, "run_times": {"this_property": ["r²SCAN single point (12 atoms, 24 k-points): 15 s on 4 vCPUs (Intel Xeon).", "r²SCAN single point (12 atoms, 270 k-points): 12 s on 16 vCPUs (Intel Xeon).", "r²SCAN relaxation (12 atoms, 144 k-points, 4 steps): 14 s on 16 vCPUs (Intel Xeon).", "r²SCAN DFPT electron–phonon coupling with its ground state, Boltzmann resistivity and Eliashberg equations (12 atoms, 162 k-points, 6-point q-mesh, 3,072-point fine k- and q-mesh): 44 min on 60 vCPUs (Intel Xeon).", "Together these used 44 vCPU-hours."]}}